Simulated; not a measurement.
{"formula": "YAu4Zn", "space_group": "C2/m", "property": "plasma frequency and Fermi velocity", "method": {"name": "r²SCAN", "program": "The DFT code and BoltzTraP2 26.3.1", "known_error": "In our tests on 28 metals, its plasma frequencies missed the measured ones by 13% in the median and were mostly too high, most of all in the magnets Fe and FeSn, at 1.7 and 2.6 times the measured."}, "notes": ["BoltzTraP2 interpolated the bands from 5348 irreducible k-points. The sums over the Fermi surface are at 300 K, without spin–orbit coupling. The plasma frequency is Drude's, unscreened. All electrons are taken to have one mean free path λ, which isn't calculated. Correlations that make electrons heavier are left out."], "values": {"plasma_frequency_eV": 4.58, "rms_fermi_velocity_1e5_m_per_s": 6.69, "resistivity_times_mean_free_path_1e-16_ohm_m2": 16.9, "lowest_plasma_frequency_eV": 3.97, "highest_plasma_frequency_eV": 5.26, "resistivity_times_mean_free_path_along_best_axis_1e-16_ohm_m2": 13.5, "resistivity_times_mean_free_path_along_worst_axis_1e-16_ohm_m2": 21.1}, "structure": {"cell": {"a": 8.01, "b": 6.554, "c": 8.96, "beta": 93.29}, "sites": [["Y", "4i", 0.1855, 0, 0.7996], ["Au", "4g", 0, 0.2929, 0], ["Au", "4i", 0.2201, 0, 0.1311], ["Au", "8j", 0.1151, 0.2154, 0.3875], ["Zn", "4i", 0.3961, 0, 0.3803]], "relaxed_in": "r²SCAN", "starting_structure": "a calculated one from the Alexandria database"}, "ground_state": {"method": "r²SCAN", "program": "dft", "energy_above_hull_meV_per_atom": 68, "magnetic_order": "none"}, "notes_on_the_results": {"notes": ["The plasma frequency is 5.26 eV along b, 4.43 at 3° from [101] and 3.97 at 10° from [10−1], with a root mean square of 4.58. On their own k-mesh, these sums have 0.35 states per eV and atom at the Fermi level.", "The resistivity times λ is 13.5 × 10⁻¹⁶ Ω m² along b, 17.8 at 6° from [101] and 21.1 at 12° from [10−1], with a harmonic mean of 16.9."]}, "run_times": {"this_property": ["r²SCAN single point with band energies, 16 runs (12 atoms, 216 k-points): from 28 s (bands at 95 k-points) to 81 s (bands at 598 k-points) on 16 vCPUs (Intel Xeon), summing to 13 min.", "BoltzTraP2, band interpolation and Boltzmann transport, 4 runs (12 atoms, 6 bands): from 7 s (267 irreducible k-points) to 15 s (1,794 irreducible k-points) on 4 vCPUs (AMD EPYC), summing to 38 s.", "BoltzTraP2, band interpolation and Boltzmann transport (12 atoms, 6 bands, 5,348 irreducible k-points): 60 s on 32 vCPUs (AMD EPYC).", "Together these used 4.0 vCPU-hours."]}}